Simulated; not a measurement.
{"formula": "Ba4In2Te2Se5", "space_group": "P4/mbm", "property": "band gap under pressure", "method": {"name": "r²SCAN+rVV10, from cells of slightly less and more volume with the shape and atoms relaxed, at 0 K", "program": "dft", "known_error": "In our tests of r²SCAN on nine mostly stiff crystals without moments, the gap's dE/d ln V was on average 1.0 eV from the measured one and its dE/dP 7 meV per GPa, though a soft crystal's error per GPa can be many times that."}, "notes": ["The slopes leave out spin–orbit coupling, which can change them.", "The remaining notes are on the crystal's structure and ground state.", "The gap in r²SCAN+rVV10 is typically 20 to 30% too narrow, by our tests.", "With spin–orbit coupling a gap in r²SCAN+rVV10 is usually too narrow, so it needn't be nearer the real one than the gap without."], "caution": "The crystal's structure or ground state is in some doubt; see the notes after the results.", "values": {"gap_slope_with_pressure_meV_per_GPa": -33.7, "gap_slope_with_log_volume_eV": 1.13, "least_direct_gap_slope_with_log_volume_eV": 1.12, "hydrostatic_bulk_modulus_GPa": 33.6}, "structure": {"cell": {"a": 8.605, "c": 11.338}, "sites": [["Ba", "4e", 0, 0, 0.2867], ["Ba", "4g", 0.155, 0.655, 0], ["In", "4f", 0, 0.5, 0.345], ["Te", "4h", 0.1815, 0.6815, 0.5], ["Se", "2a", 0, 0, 0], ["Se", "8k", 0.3408, 0.8408, 0.1977]], "relaxed_in": "r²SCAN+rVV10", "starting_structure": "a calculated one from the Materials Project"}, "ground_state": {"method": "r²SCAN+rVV10", "program": "dft", "energy_above_hull_meV_per_atom": 0, "band_gap_eV": 2.18, "band_gap_with_spin_orbit_eV": 2.04, "magnetic_order": "none"}, "notes_on_the_results": {"notes": ["With 2% less and more volume (steps of 0.02 in ln V), and the shape and atoms relaxed, the pressure changes by +0.70 and −0.64 GPa, which is a bulk modulus of 33.6 GPa. Each 1% of volume changes a by 0.37% and c by 0.27%.", "The r²SCAN+rVV10 gap changes by −24 meV when squeezed and by +22 meV when stretched, so dE/d ln V is 1.13 eV and dE/dP is −33.7 meV per GPa.", "The least direct gap changes by −23 meV when squeezed and by +22 meV when stretched, so its dE/d ln V is 1.12 eV and its dE/dP is −33.4 meV per GPa.", "The remaining notes are on the crystal's structure and ground state.", "The ground state's band edges weren't searched for again with spin–orbit coupling, so its gap with that may be too wide."]}, "run_times": {"this_property": ["r²SCAN+rVV10 relaxation in a fixed cell, 5 runs (26 atoms, 54 k-points): from 28 s (3 steps) to 57 s (5 steps) on 16 vCPUs (AMD EPYC), summing to 3.3 min.", "r²SCAN+rVV10 single point with band energies, 3 runs (26 atoms, 18 k-points, bands at 24 k-points): 21 to 26 s each on 16 vCPUs (AMD EPYC), summing to 69 s.", "Together these used 71 vCPU-minutes."]}}